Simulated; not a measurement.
{"formula": "RbAuI2Cl2", "space_group": "P2_1/c", "property": "orbital make-up of the electronic states", "method": {"name": "r²SCAN+rVV10, with Löwdin's projections of the states", "program": "our DFT code", "known_error": "In our tests on 61 crystals, our DFT code and VASP agreed within 0.05 eV on a centre and 1 point on a share nine times in ten, but another choice of orbitals often changes a share by 10 to 60% of itself, and typically moves a centre by 0.1 eV, or by 0.3 for an early metal's d and 0.7 for a metal's p."}, "notes": ["Our DFT code projects the states on free atoms' orbitals, made orthogonal by Löwdin's method, and our own script averages over energy, so counts and shares are approximate.", "A shell's centre is the mean energy of the middle 80% of its filled states, over all its element's atoms, and its marks are the means around their 10% and 90% points. Its count includes its share of the bonds, so a formally empty shell has one too.", "Energies are from the valence-band top, and states are counted down to −12 eV, or −17 for Rb 4p, I 5p and Cl 3p. A shell may have gaps between its marks, so its centre is a mean and needn't be a level. Weight in a distant band can pull a mark far out, and the centre too.", "The shares of the highest filled and the lowest empty state are means over any states that are degenerate with them. Those within 0.3 eV can differ, since a flatter band nearby can outweigh that state.", "The rest of the states lies in shells that aren't named, such as most elements' outer s, or in no orbital, as between the atoms. Most metals' empty p shells aren't projected on, so their neighbours' counts and shares take in part of that weight.", "These states are calculated without spin–orbit coupling, which would split Au 5d, I 5p and Rb 4p.", "The remaining notes are on the crystal's structure and ground state.", "In our tests on compounds of Rh, Ir, Pd, Pt or Au with oxygen or a halogen, the gap in r²SCAN+rVV10 was typically 30 to 50% narrower than HSE06's, which may itself be too wide."], "structure": {"cell": {"a": 8.376, "b": 6.583, "c": 10.561, "beta": 127.53}, "sites": [["Rb", "2a", 0, 0, 0], ["Au", "2d", 0.5, 0, 0.5], ["I", "4e", 0.1294, 0.0082, 0.4101], ["Cl", "4e", 0.4084, 0.743, 0.8086]], "relaxed_in": "r²SCAN+rVV10", "starting_structure": "a calculated one, made by putting other elements into a structure from the Materials Project or the Crystallography Open Database and relaxing it with the learned potential PET-OMat"}, "values": {"filled_shells": {"Rb 4p": {"electrons_per_atom": 6.0, "centre_eV": -9.71, "lower_mark_eV": -9.8, "upper_mark_eV": -9.7}, "Au 5d": {"electrons_per_atom": 9.2, "centre_eV": -4.01, "lower_mark_eV": -5.4, "upper_mark_eV": -1.8}, "I 5p": {"electrons_per_atom": 5.3, "centre_eV": -1.26, "lower_mark_eV": -3.9, "upper_mark_eV": -0.2}, "Cl 3p": {"electrons_per_atom": 5.5, "centre_eV": -2.16, "lower_mark_eV": -4.8, "upper_mark_eV": -0.8}}, "shares_within_0.3_eV_of_the_valence_band_top_percent": {"I 5p": 86, "Cl 3p": 8, "Au 5d": 4, "the rest": 1}, "shares_within_0.3_eV_of_the_conduction_band_bottom_percent": {"I 5p": 44, "Cl 3p": 27, "Au 5d": 25, "the rest": 4}, "shares_of_the_highest_filled_state_percent": {"I 5p": 86, "Cl 3p": 9, "Au 5d": 4, "the rest": 1}, "shares_of_the_lowest_empty_state_percent": {"I 5p": 42, "Cl 3p": 27, "Au 5d": 26, "the rest": 5}}, "ground_state": {"method": "r²SCAN+rVV10", "program": "our DFT code", "energy_above_hull_meV_per_atom": 74, "magnetic_order": "none"}, "notes_on_the_results": {"notes": ["The highest energy at which Rb 4p holds most of the states is −9.64 eV, and the next band begins 3.85 eV above that."]}, "run_times": {"this_property": ["Our DFT code, r²SCAN+rVV10 single point with density of states (12 atoms, 36 k-points, 441-point k-mesh for the density of states): 76 s on 16 vCPUs (Intel Xeon)."]}}